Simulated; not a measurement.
{"film": "amorphous In–Ga–Zn oxide (In:Ga:Zn = 5:1:6)", "defect": "one added H", "series": "Added H atoms in amorphous In–Ga–Zn oxide (In:Ga:Zn = 5:1:6), from site to site", "method": "Plane-wave PAW DFT in our DFT code, at the one k-point (¼, ¼, ¼) and at the film's own fixed lattice. r²SCAN found the structures, with the middle of a smooth cutoff at 330 eV in the searches and then at 540 eV. HSE06, DD-PBE0 and HISS are single points at those structures, at 510 eV. DD-PBE0 has 1/ε∞ = 0.256 of exact exchange, by the film's calculated ε∞, and HISS is a double range-separated hybrid. An even number of electrons was relaxed without spin, and then tested for a lower magnetic state in r²SCAN, but in the hybrids only at saddles with a narrow gap. \"HSE06, relaxed\" is no single point, but has each structure converged again in HSE06. At each charge DFT relaxed starting structures about the site, and for a full shell that stayed there a learned potential proposed more. The lowest form at the site was taken, which needn't be the lowest in the cell. Where hops were searched, it then settled, step by step, into any lower minimum that it reaches with its electrons kept, either over less than 0.2 eV or, if that minimum is no hop away, by a way no higher than its lowest hop. Values are for the settled form unless they say otherwise. H was searched throughout one sphere, of radius 3.5 Å about an O, so its forms lie at different places. At +1 it's a hydroxyl. At −1 it was searched as H⁻ on metal, and separately as a hydroxyl beside two electrons that metals trap within 4.2 Å of the H, and a level takes the lower of those in each method unless it says otherwise. That second search mostly began by drawing two metals together as the O between them made way. It had no learned potential, hops or settling, so how fast its form arises is unknown, and charge 0 wasn't started from it. A hop moves an O or H by over 1.5 Å to another site, or changes what an H is bonded to. It keeps any trapped electrons at every minimum and saddle on its way, and in r²SCAN has a barrier back of at least 0.15 eV. Its barrier is r²SCAN's highest saddle over the start, with no zero-point energy or correction for images. Where it has several, those within 0.1 eV of that one were tested too, and some lower ones, as where its prefactor is large. Its rate adds the waiting time over any of them that lengthens the wait by a quarter or more in some method. An untested one may still be the slowest. A rate is along that one way, and counts no time in any minimum but the start. A hop's end may fall further. A single hop may be undone, so these aren't the activation energies of diffusion. Climbing-image nudged elastic bands (NEBs) ran towards the likeliest neighbouring minima. A saddle was sought at each hump, and any that converged was relaxed down both sides, until saddles, or NEBs with no hump, joined the two ends, or a few rounds had run. The lowest hops found are given, with each sort of end in turn. Rates are from harmonic transition-state theory with quantum modes and no thermal expansion, times Skodje and Truhlar's tunnelling factor for a parabolic barrier. A prefactor is one saddle's rate divided by exp(−barrier/kT), so it includes the zero-point energy, which the barrier leaves out. Every method's rate has r²SCAN's prefactor, in which any other mode within 15 cm⁻¹ of zero counts as 15. The modes are the whole cell's, at the lower cutoff. Structures and charges are r²SCAN's. In, Ga and Zn count as bonded to O within 2.65, 2.35 and 2.5 Å, and to H within 2.45, 2.2 and 2.25. A bond to O is broken or made if it passes that by 0.15 Å on both sides. Coordinates are in Å from the O, the vacant site, the H or the middle of two H.", "film's_making": "The film is modelled by 7 cubic, periodic and stoichiometric cells of 162 atoms, with no surface and no hydrogen of their own. A learned potential cooled each from a melt, at 10 K/ps from 1,900 to 700 K, at no pressure. 1 more of this film's cells was dropped for beginning to crystallise. r²SCAN relaxed the cells to zero pressure, though a cube keeps a shear stress of about 1 GPa, and aged them: it put a vacancy (neutral, and +2) or a proton at each O, or a hydride beside each metal atom, relaxed, undid that and relaxed again, and kept any form that was over 0.04 eV lower with no O–O or metal–metal bond. A wider search can still find lower ones. A sputtered or ALD film isn't made so, and its structure may differ.", "known_errors": "At 34 sites r²SCAN's search was repeated with twice the effort and another seed. Of their 50 lowest barriers, 37 stayed within 0.05 eV. The rest moved by a median of 24%, and three several-fold, mostly as the defect began in another form. At the full cutoff and with opposite finite differences, 12 hops' r²SCAN prefactors moved by 0.08 of a decade (root mean square; 20%), but the harmonic approximation itself wasn't tested. Converged again in cells eight times as large, in r²SCAN at the lower cutoff, 61 barriers moved by 0.10 eV (root mean square; 12% of their mean), and most where the defect rearranges the film widely. Nine more had saddles whose filled level lay over r²SCAN's conduction edge or within 0.3 eV of it, and at least four of those ionised. Even with their electrons kept at the defect, the nine fell by 25% on average (17% in HSE06 at those structures), and two by over 75%. At the same structures, 31 r²SCAN barriers differed in VASP by 0.05 eV (root mean square; 6%). Against the RPA at the same structures, 36 barriers of defects with H were on average 12% lower in r²SCAN, and 7 to 8% in HSE06 and DD-PBE0, while HISS's scattered by 12%. For 24 of bare vacancies, the root mean square difference was 5% in HSE06 and DD-PBE0, 10% in r²SCAN and 14% in HISS. ", "lab_check": "We found no measurement of single hops in a film, or of H⁻'s, so only H⁺'s long-range diffusion was tested. For H⁺ in crystalline In₂O₃, HSE06's diffusivity at 450 °C was 6 times the measured one, within our bar of 30 times, but its activation energy was 44% (0.21 eV) too high, which misses our bar of 25%. In amorphous InGaZnO₄, HSE06's diffusivity (a geometric mean of eight cells) was off from four measured ones by a factor of 12 (from the logarithms' root mean square), within the bar of 30, being about 12 times too low at 100 °C and 19 times too high at 400. Its activation energy was 54% (0.44 eV) over the slope through those four, which misses the bar of 25%, and the other methods' were 46 to 68% over. The search was widened after the first comparison, in which HSE06 had a factor of 14 and 61%. The four are from one study, by way of a later paper's figure, of films rich in H whose ratio we took to be 1:1:1, and don't lie on one line: deuterium's slope up to 200 °C is 0.89 eV, and H's from 300 °C is 1.29. In crystalline ZnO, where we set no bar as measured slopes disagree, HSE06's diffusivity at 300 °C was about 85 times two measured ones, which traps may lower. Models of films' anneals and transistors' drift that were built on like calculations have missed their tests against measurements.", "cell": {"atoms": "In30 Ga6 Zn36 O90", "side_Å": 12.78, "film's_density_g/cm³": 6.14}, "site": "cell 3, site 131, an O that was chosen at random, apart from its cell's others", "charges": [{"charge": "+1", "start": {"hydrogen_is": "a hydroxyl", "hydrogen": [{"nearest_O_Å": 0.973, "next_O_Å": 2.27, "between_those_O_Å": 3.22, "nearest_O's_metals": "Zn at 2.10 Å (4 O), In at 2.25 Å (6 O), In at 2.32 Å (6 O)", "Bader_charge_e": 0.56}]}, "search": "19 relaxations at neighbouring places, 28 NEBs and 35 saddles", "hops": [{"hop": "the proton moves to another O", "saddles_on_the_way": 2, "H_moves_Å": [3.27], "film's_change": {"furthest_move": "O by 0.61 Å", "move_over_0.5_Å": "2 O", "bonds_broken": "1 In–O", "bonds_made": "1 Zn–O"}, "saddle": {"its_unstable_mode_moves_most": "H", "hydrogen": [{"nearest_O_Å": 1.213, "next_O_Å": 1.24, "between_those_O_Å": 2.44, "nearest_O's_metals": "Zn at 2.01 Å (4 O), In at 2.13 Å (5 O), In at 2.20 Å (6 O)", "Bader_charge_e": 0.6}], "atoms_within_3.5_Å_of_the_moving_H_xyz": "H 0.00 0.00 0.00; O -0.78 -0.20 0.91; O 0.61 0.33 -1.03; In -2.18 0.35 -0.59; Zn 1.95 -1.19 -0.92; Zn -0.71 1.64 1.72; O -1.17 2.34 -0.09; O 0.62 -2.55 -0.24; Zn 0.43 2.30 -1.26; In -1.26 -2.34 0.98; Zn 0.28 -0.26 -2.90; O 0.88 1.02 2.76; O 2.79 -1.02 0.90; O -2.62 -1.70 -0.54; Ga 2.49 0.45 1.99; Zn 1.81 -2.66 1.32", "imaginary_wavenumber_cm⁻¹": 910}, "end": {"hydrogen_is": "a hydroxyl", "hydrogen": [{"nearest_O_Å": 0.989, "next_O_Å": 1.83, "between_those_O_Å": 2.81, "nearest_O's_metals": "Zn at 2.05 Å (4 O), Zn at 2.05 Å (4 O), Zn at 2.10 Å (5 O)", "Bader_charge_e": 0.6}]}, "end_over_the_start_eV": {"r²SCAN": 0.36, "HSE06": 0.32, "DD-PBE0": 0.32, "HISS": 0.34}, "barrier_eV": {"r²SCAN": 0.55, "HSE06": 0.53, "DD-PBE0": 0.54, "HISS": 0.6, "HSE06, relaxed": 0.53}, "barrier's_range_across_methods": {"eV": 0.07, "percent_of_their_mean": 13}, "zero-point_change_eV": -0.12, "other_saddles_that_slow_it": [{"over_r²SCAN's_highest_eV": {"r²SCAN": -0.08, "HSE06": -0.02, "DD-PBE0": -0.03, "HISS": -0.08}, "imaginary_wavenumber_cm⁻¹": 292, "zero-point_change_eV": -0.05, "prefactor_THz": {"100 °C": 140.0, "250 °C": 120.0, "400 °C": 120.0}}], "rates": {"100 °C": {"prefactor_THz": 480.0, "log10_of_the_rate_per_second": {"r²SCAN": 7.2, "HSE06": 7.1, "DD-PBE0": 7.0, "HISS": 6.5, "HSE06, relaxed": 7.1}, "range_in_decades": 0.7, "H's_rate_over_D's": 3.6}, "250 °C": {"prefactor_THz": 150.0, "log10_of_the_rate_per_second": {"r²SCAN": 8.8, "HSE06": 8.8, "DD-PBE0": 8.8, "HISS": 8.3, "HSE06, relaxed": 8.9}, "range_in_decades": 0.5, "H's_rate_over_D's": 2.6}, "400 °C": {"prefactor_THz": 80.0, "log10_of_the_rate_per_second": {"r²SCAN": 9.7, "HSE06": 9.8, "DD-PBE0": 9.7, "HISS": 9.4, "HSE06, relaxed": 9.8}, "range_in_decades": 0.4, "H's_rate_over_D's": 2.2}}, "notes": ["At the end, relaxing in HSE06 led to another structure, with a move of 0.7 Å, so that has no value.", "Its rates, and H's over D's (in r²SCAN), count the other saddle given too, while the barrier and the prefactor beside them are those of r²SCAN's highest alone. A height over it is from single points at both saddles, as the search left them, with spin tested only at a narrow gap. Relaxed HSE06 takes HSE06's."]}, {"hop": "the proton moves to another O", "saddles_on_the_way": 2, "at_the_highest": "a rearrangement on the way", "H_moves_Å": [2.01], "film's_change": {"furthest_move": "Zn by 1.32 Å", "move_over_0.5_Å": "3 Zn, 2 In and 7 O", "bonds_broken": "7 In–O and 3 Zn–O", "bonds_made": "6 In–O and 3 Zn–O"}, "saddle": {"its_unstable_mode_moves_most": "Zn", "hydrogen": [{"nearest_O_Å": 0.98, "next_O_Å": 1.86, "between_those_O_Å": 2.74, "nearest_O's_metals": "Zn at 2.07 Å (4 O), Zn at 2.10 Å (4 O), In at 2.43 Å (6 O)", "Bader_charge_e": 0.58}], "moving_O's_metals": "Ga at 1.82 Å (4 O), In at 2.10 Å (5 O)", "atoms_within_3.5_Å_of_the_moving_O_xyz": "O 0.00 0.00 0.00; Ga -1.34 -1.20 0.28; In 1.07 0.50 1.73; In 1.22 1.16 -2.16; O 2.24 1.81 -0.54; O -2.11 -1.70 -1.38; O -0.89 1.09 -2.72; O -2.61 -0.75 1.51; O -0.77 -2.99 0.61; In -1.72 2.43 -1.10; In -0.77 -1.13 -2.93; O 1.29 -0.80 -2.86; Zn 1.11 -2.86 1.08; O 1.45 -1.58 2.46; O -2.32 2.13 0.90; O -0.50 0.62 3.20; O 0.74 2.69 1.91", "imaginary_wavenumber_cm⁻¹": 30}, "end": {"hydrogen_is": "a hydroxyl", "hydrogen": [{"nearest_O_Å": 0.994, "next_O_Å": 1.72, "between_those_O_Å": 2.7, "nearest_O's_metals": "Zn at 2.06 Å (4 O), Zn at 2.06 Å (4 O), In at 2.26 Å (5 O)", "Bader_charge_e": 0.6}]}, "end_over_the_start_eV": {"r²SCAN": 0.63, "HSE06": 0.59, "DD-PBE0": 0.6, "HISS": 0.64, "HSE06, relaxed": 0.59}, "barrier_eV": {"r²SCAN": 0.85, "HSE06": 0.89, "DD-PBE0": 0.9, "HISS": 1.0, "HSE06, relaxed": 0.9}, "barrier's_range_across_methods": {"eV": 0.15, "percent_of_their_mean": 16}, "zero-point_change_eV": -0.02, "other_saddles_that_slow_it": [{"over_r²SCAN's_highest_eV": {"r²SCAN": -0.01, "HSE06": -0.04, "DD-PBE0": -0.03, "HISS": -0.1}, "imaginary_wavenumber_cm⁻¹": 883, "zero-point_change_eV": -0.12, "prefactor_THz": {"100 °C": 390.0, "250 °C": 150.0, "400 °C": 88.0}}], "rates": {"100 °C": {"prefactor_THz": 77.0, "log10_of_the_rate_per_second": {"r²SCAN": 2.3, "HSE06": 1.8, "DD-PBE0": 1.7, "HISS": 0.4, "HSE06, relaxed": 1.7}, "range_in_decades": 1.9, "H's_rate_over_D's": 1.4}, "250 °C": {"prefactor_THz": 72.0, "log10_of_the_rate_per_second": {"r²SCAN": 5.5, "HSE06": 5.2, "DD-PBE0": 5.1, "HISS": 4.2, "HSE06, relaxed": 5.1}, "range_in_decades": 1.3, "H's_rate_over_D's": 1.5}, "400 °C": {"prefactor_THz": 70.0, "log10_of_the_rate_per_second": {"r²SCAN": 7.3, "HSE06": 7.0, "DD-PBE0": 7.0, "HISS": 6.3, "HSE06, relaxed": 7.0}, "range_in_decades": 0.9, "H's_rate_over_D's": 1.5}}, "notes": ["Its rates, and H's over D's (in r²SCAN), count the other saddle given too, while the barrier and the prefactor beside them are those of r²SCAN's highest alone. A height over it is from single points at both saddles, as the search left them, with spin tested only at a narrow gap. Relaxed HSE06 takes HSE06's."]}, {"hop": "the proton moves to another O", "saddles_on_the_way": 3, "H_moves_Å": [3.47], "film's_change": {"furthest_move": "Zn by 0.57 Å", "move_over_0.5_Å": "1 Zn and 1 O", "bonds_broken": "1 In–O", "bonds_made": "1 Zn–O"}, "saddle": {"its_unstable_mode_moves_most": "H", "hydrogen": [{"nearest_O_Å": 1.182, "next_O_Å": 1.26, "between_those_O_Å": 2.4, "nearest_O's_metals": "Zn at 1.89 Å (4 O), Zn at 1.94 Å (4 O), In at 2.39 Å (6 O)", "Bader_charge_e": 0.59}], "atoms_within_3.5_Å_of_the_moving_H_xyz": "H 0.00 0.00 0.00; O 0.59 -0.88 0.53; O -0.98 0.68 -0.41; Zn 0.59 0.34 1.99; In -1.16 -1.53 -0.96; O 1.23 2.07 0.89; Zn -0.42 2.60 -0.07; Zn 2.04 -1.65 -0.49; O 0.81 -1.59 -2.05; Zn -2.55 -0.05 1.53; O -2.33 -1.77 0.70; In -1.53 1.24 -2.41; O -1.19 0.73 2.80; Ga 2.82 1.42 0.13; O 3.07 -0.02 -1.02; O 0.61 1.31 -3.00; Zn 1.98 -0.07 -2.70", "imaginary_wavenumber_cm⁻¹": 837}, "end": {"hydrogen_is": "a hydroxyl", "hydrogen": [{"nearest_O_Å": 0.997, "next_O_Å": 1.71, "between_those_O_Å": 2.68, "nearest_O's_metals": "Zn at 1.97 Å (4 O), Zn at 2.05 Å (4 O), Zn at 2.19 Å (4 O)", "Bader_charge_e": 0.61}]}, "end_over_the_start_eV": {"r²SCAN": 0.25, "HSE06": 0.22, "DD-PBE0": 0.23, "HISS": 0.27, "HSE06, relaxed": 0.21}, "barrier_eV": {"r²SCAN": 0.95, "HSE06": 0.96, "DD-PBE0": 0.97, "HISS": 1.02, "HSE06, relaxed": 0.95}, "barrier's_range_across_methods": {"eV": 0.07, "percent_of_their_mean": 7}, "zero-point_change_eV": -0.12, "other_saddles_that_slow_it": [{"over_r²SCAN's_highest_eV": {"r²SCAN": -0.07, "HSE06": -0.1, "DD-PBE0": -0.1, "HISS": -0.13}, "imaginary_wavenumber_cm⁻¹": 79, "zero-point_change_eV": -0.02, "prefactor_THz": {"100 °C": 48.0, "250 °C": 47.0, "400 °C": 46.0}}], "rates": {"100 °C": {"prefactor_THz": 620.0, "log10_of_the_rate_per_second": {"r²SCAN": 1.6, "HSE06": 1.6, "DD-PBE0": 1.6, "HISS": 1.0, "HSE06, relaxed": 1.7}, "range_in_decades": 0.7, "H's_rate_over_D's": 1.9}, "250 °C": {"prefactor_THz": 250.0, "log10_of_the_rate_per_second": {"r²SCAN": 5.0, "HSE06": 4.9, "DD-PBE0": 4.9, "HISS": 4.5, "HSE06, relaxed": 5.0}, "range_in_decades": 0.5, "H's_rate_over_D's": 1.7}, "400 °C": {"prefactor_THz": 150.0, "log10_of_the_rate_per_second": {"r²SCAN": 6.8, "HSE06": 6.8, "DD-PBE0": 6.7, "HISS": 6.4, "HSE06, relaxed": 6.8}, "range_in_decades": 0.4, "H's_rate_over_D's": 1.6}}, "notes": ["Its rates, and H's over D's (in r²SCAN), count the other saddle given too, while the barrier and the prefactor beside them are those of r²SCAN's highest alone. A height over it is from single points at both saddles, as the search left them, with spin tested only at a narrow gap. Relaxed HSE06 takes HSE06's."]}]}, {"charge": "−1", "start": {"hydrogen_is": "H on metal", "hydrogen": [{"nearest_O_Å": 2.546, "its_metals": "Zn at 1.75 Å (3 O), Zn at 1.80 Å (4 O)", "Bader_charge_e": -0.46}]}, "search": "41 relaxations at neighbouring places, 23 NEBs and 30 saddles", "ionising": "It can give electrons to the conduction band, as it becomes a hydroxyl. In r²SCAN the lowest such way found has its top 1.16 eV over the start. That is only an upper bound, and has no rate, since the band lies well over its true edge at this k-point.", "hops": [{"hop": "H moves among the metals", "saddles_on_the_way": 4, "H_moves_Å": [1.74], "film's_change": {"furthest_move": "O by 1.52 Å", "move_over_0.5_Å": "7 O, 3 Zn and 2 In", "bonds_broken": "2 In–O and 4 Zn–O", "bonds_made": "3 In–O and 3 Zn–O"}, "saddle": {"its_unstable_mode_moves_most": "H", "hydrogen": [{"nearest_O_Å": 2.639, "its_metals": "Zn at 1.56 Å (3 O)", "Bader_charge_e": -0.37}], "atoms_within_3.5_Å_of_the_moving_H_xyz": "H 0.00 0.00 0.00; Zn 1.55 -0.16 -0.17; O 0.93 1.99 1.46; Zn -0.59 1.24 -2.32; O 0.31 -0.48 -2.67; Zn -0.42 -1.20 2.53; O 1.99 -2.17 -0.19; O -2.88 1.12 0.18; Zn -0.84 2.10 2.17; Zn 0.95 2.99 -0.21; O -1.52 0.31 2.74; O -0.76 2.84 -1.18; O -0.67 -2.79 1.35; Zn -1.24 -1.57 -2.60; O 3.06 0.01 1.25; Zn -2.36 -2.28 0.43; O -2.80 -1.55 -1.33; O 3.15 -0.05 -1.51", "imaginary_wavenumber_cm⁻¹": 109}, "end": {"hydrogen_is": "H on metal", "hydrogen": [{"nearest_O_Å": 2.743, "its_metals": "Zn at 1.65 Å (3 O), Zn at 1.77 Å (4 O)", "Bader_charge_e": -0.42}]}, "end_over_the_start_eV": {"r²SCAN": -0.39, "HSE06": -0.3, "DD-PBE0": -0.31, "HISS": -0.32, "HSE06, relaxed": -0.33}, "barrier_eV": {"r²SCAN": 0.37, "HSE06": 0.32, "DD-PBE0": 0.31, "HISS": 0.21, "HSE06, relaxed": 0.32}, "barrier's_range_across_methods": {"eV": 0.15, "percent_of_their_mean": 50}, "zero-point_change_eV": 0.03, "rates": {"100 °C": {"prefactor_THz": 1.4, "log10_of_the_rate_per_second": {"r²SCAN": 7.2, "HSE06": 7.8, "DD-PBE0": 8.0, "HISS": 9.3, "HSE06, relaxed": 7.8}, "range_in_decades": 2.1, "H's_rate_over_D's": 1.0}, "250 °C": {"prefactor_THz": 1.9, "log10_of_the_rate_per_second": {"r²SCAN": 8.7, "HSE06": 9.2, "DD-PBE0": 9.3, "HISS": 10.2, "HSE06, relaxed": 9.2}, "range_in_decades": 1.5, "H's_rate_over_D's": 1.0}, "400 °C": {"prefactor_THz": 2.1, "log10_of_the_rate_per_second": {"r²SCAN": 9.6, "HSE06": 9.9, "DD-PBE0": 10.0, "HISS": 10.7, "HSE06, relaxed": 9.9}, "range_in_decades": 1.2, "H's_rate_over_D's": 1.1}}}, {"hop": "H moves among the metals", "saddles_on_the_way": 4, "H_moves_Å": [2.82], "film's_change": {"furthest_move": "O by 1.38 Å", "move_over_0.5_Å": "2 O and 2 Zn", "bonds_broken": "1 In–O and 2 Zn–O", "bonds_made": "2 Zn–O"}, "saddle": {"its_unstable_mode_moves_most": "O", "hydrogen": [{"nearest_O_Å": 2.517, "its_metals": "Zn at 1.73 Å (3 O), Zn at 2.07 Å (3 O), In at 2.07 Å (4 O)", "Bader_charge_e": -0.48}], "moving_O's_metals": "Zn at 1.83 Å (3 O), Zn at 1.85 Å (4 O), Zn at 1.89 Å (4 O)", "atoms_within_3.5_Å_of_the_moving_O_xyz": "O 0.00 0.00 0.00; Zn -1.03 0.42 -1.45; Zn 1.09 0.92 1.18; Zn 0.40 -1.84 -0.05; H 0.20 2.03 -1.88; O -0.07 0.52 2.80; O -2.72 -0.48 0.76; O 1.26 -1.87 -1.87; O 1.63 -1.99 1.51; Ga -1.88 0.14 2.34; O 1.17 2.77 0.49; O -1.33 -1.04 -2.78; O -2.27 1.89 -1.42; O -1.02 -3.11 -0.27; O -1.36 -1.81 2.54", "imaginary_wavenumber_cm⁻¹": 81}, "end": {"hydrogen_is": "H on metal", "hydrogen": [{"nearest_O_Å": 2.529, "its_metals": "Zn at 1.63 Å (3 O), In at 1.91 Å (4 O)", "Bader_charge_e": -0.44}]}, "end_over_the_start_eV": {"r²SCAN": 0.34, "HSE06": 0.23, "DD-PBE0": 0.22, "HISS": 0.04, "HSE06, relaxed": 0.23}, "barrier_eV": {"r²SCAN": 0.53, "HSE06": 0.36, "DD-PBE0": 0.35, "HISS": 0.13, "HSE06, relaxed": 0.36}, "barrier's_range_across_methods": {"eV": 0.4, "percent_of_their_mean": 115}, "zero-point_change_eV": 0.07, "rates": {"100 °C": {"prefactor_THz": 0.097, "log10_of_the_rate_per_second": {"r²SCAN": 3.9, "HSE06": 6.2, "DD-PBE0": 6.3, "HISS": 9.2, "HSE06, relaxed": 6.1}, "range_in_decades": 5.4, "H's_rate_over_D's": 1.0}, "250 °C": {"prefactor_THz": 0.14, "log10_of_the_rate_per_second": {"r²SCAN": 6.1, "HSE06": 7.7, "DD-PBE0": 7.8, "HISS": 9.9, "HSE06, relaxed": 7.6}, "range_in_decades": 3.8, "H's_rate_over_D's": 1.0}, "400 °C": {"prefactor_THz": 0.16, "log10_of_the_rate_per_second": {"r²SCAN": 7.3, "HSE06": 8.5, "DD-PBE0": 8.6, "HISS": 10.2, "HSE06, relaxed": 8.5}, "range_in_decades": 3.0, "H's_rate_over_D's": 1.0}}}]}], "note_on_the_runs": "A run of rough relaxations has up to four, with the time of all and the steps of the longest.", "run_times": ["rough r²SCAN relaxations of a search, in our DFT code, 17 runs (163 atoms): 123 to 898 s each on 8 vCPUs (AMD EPYC, Intel Xeon).", "rough r²SCAN bands, with their saddles and descents, in our DFT code, 51 runs (163 atoms): 108 to 2,291 s each on 8 vCPUs (AMD EPYC, Intel Xeon).", "r²SCAN saddle search and single point, in our DFT code, 6 runs (163 atoms): 215 to 736 s each on 8 vCPUs (AMD EPYC).", "single points in HSE06, DD-PBE0, HISS, with the search for lower states, in our DFT code, 10 runs (163 atoms): 36 to 56 s each on one H200.", "HSE06 saddle search and single point, in our DFT code, 5 runs (163 atoms): 26 to 29 s each on one H200.", "r²SCAN relaxation and single point, in our DFT code, 5 runs (163 atoms): 183 to 392 s each on 8 vCPUs (AMD EPYC).", "HSE06 relaxation and single point, in our DFT code, 5 runs (163 atoms): 20 to 28 s each on one H200.", "the whole cell's rough r²SCAN force constants, by finite differences, in our DFT code, 7 runs (163 atoms): 165 to 208 s each on one H200.", "the whole cell's rough r²SCAN force constants, by finite differences, in our DFT code, 8 runs (163 atoms): 179 to 276 s each on one H100.", "single points in r²SCAN, HSE06, DD-PBE0, HISS, with the search for lower states, in our DFT code, 13 runs (163 atoms): 39 to 65 s each on one H100."]}